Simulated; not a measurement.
{"material": "amorphous Ge₄₀Se₅₂Te₈", "nominal_atomic_percent": {"Ge": 40.0, "Se": 52.0, "Te": 8.0}, "how_its_cells_were_made": "A learned potential (a NEP) cooled 6 melts of about 100 atoms (starting temperature 1200 K) at 0.7 K/ps, under 0.3 GPa, and another, PET-MAD, annealed them. VASP, in r²SCAN+rVV10 without spin, then relaxed each glass's atoms and volume at 0 K. The melts were cooled under a load, which was chosen to bring six trial glasses near their measured densities. So fast a quench leaves more disorder than a real glass has, and the composition may really crystallise or unmix.", "cell": "Number 3 of 6. One cell's values scatter about the glass's.", "atoms_in_the_cell": {"Ge": 40, "Se": 52, "Te": 8}, "structure": {"method": "A learned potential's quench, last relaxed in r²SCAN+rVV10 by our DFT code.", "cubic_cell_side_angstrom": 14.265, "positions_angstrom": {"Ge": [[5.2, 13.17, 7.46], [0.35, 11.05, 9.18], [3.61, 5.59, 6.3], [3.74, 13.65, 11.75], [4.14, 7.4, 11.89], [0.84, 0.76, 5.97], [12.13, 5.02, 9.08], [10.95, 2.43, 11.41], [11.31, 11.92, 8.07], [1.95, 12.34, 3.16], [9.42, 1.08, 1.21], [2.09, 8.63, 4.38], [2.02, 9.99, 2.13], [1.68, 5.67, 9.86], [9.21, 12.08, 13.62], [3.33, 8.87, 9.1], [12.73, 0.82, 2.95], [12.46, 9.75, 10.88], [2.78, 1.51, 13.68], [8.94, 3.75, 8.71], [13.42, 1.23, 13.9], [4.82, 9.46, 3.39], [0.19, 5.57, 3.79], [5.99, 5.95, 0.24], [3.08, 0.32, 2.91], [9.15, 4.21, 14.08], [11.68, 0.97, 6.58], [10.63, 4.97, 5.72], [10.79, 9.45, 13.99], [6.69, 12.52, 10.37], [3.71, 2.59, 10.19], [13.4, 8.04, 1.73], [7.0, 5.09, 2.94], [5.9, 7.93, 9.34], [5.79, 12.77, 3.94], [12.45, 11.8, 3.96], [0.65, 1.63, 10.46], [8.53, 12.33, 6.14], [9.23, 4.27, 2.4], [6.91, 5.61, 6.4]], "Se": [[13.42, 12.97, 8.3], [2.35, 2.22, 1.61], [8.78, 2.19, 10.44], [13.54, 5.95, 10.63], [5.29, 14.15, 2.1], [5.39, 7.38, 6.34], [2.21, 8.6, 11.25], [11.7, 0.35, 12.24], [3.82, 11.67, 4.74], [4.85, 11.57, 11.58], [13.84, 8.18, 4.09], [8.65, 2.08, 3.19], [3.12, 1.18, 5.12], [12.25, 2.65, 9.4], [13.73, 13.62, 1.41], [8.39, 13.41, 11.82], [7.82, 5.89, 12.97], [4.15, 10.21, 1.13], [13.5, 8.98, 8.89], [11.24, 4.33, 12.87], [2.77, 0.25, 9.73], [0.29, 9.73, 0.5], [1.97, 3.17, 12.12], [13.91, 2.29, 4.3], [8.96, 6.67, 5.87], [0.42, 12.57, 5.03], [14.12, 11.35, 11.5], [6.68, 4.2, 8.31], [11.11, 13.95, 4.36], [6.71, 14.19, 5.67], [8.83, 13.1, 1.5], [9.89, 13.87, 7.83], [1.94, 13.57, 13.34], [8.32, 2.02, 13.63], [4.71, 5.85, 10.2], [11.9, 8.03, 12.44], [6.09, 8.67, 11.8], [4.98, 1.14, 12.82], [11.28, 4.95, 3.46], [9.91, 5.76, 9.43], [11.65, 2.17, 1.27], [11.04, 8.43, 1.82], [9.7, 2.88, 6.51], [5.81, 3.86, 1.3], [6.7, 7.31, 2.13], [6.26, 0.3, 9.28], [6.13, 4.03, 4.85], [3.74, 6.34, 13.96], [2.52, 11.05, 8.31], [11.55, 11.67, 13.74], [8.45, 9.85, 13.75], [12.7, 5.43, 6.79]], "Te": [[1.79, 7.22, 7.58], [2.88, 6.12, 3.67], [7.03, 11.01, 8.2], [1.6, 3.25, 8.44], [10.2, 10.62, 10.03], [14.11, 5.67, 1.08], [11.19, 10.44, 5.97], [7.29, 10.69, 3.67]]}}, "density": {"method": "The volume that VASP's r²SCAN+rVV10 gave after the learned potential's quench.", "known_error": "It was about 4% under the measured density in 32 chalcogenide glasses and films.", "g_per_cm3": 4.59}, "thermal_conductivity": {"method": "Calculated by the harmonic theory of Allen and Feldman, in r²SCAN+rVV10 without spin, by our plane-wave PAW DFT code. That relaxed the cell's atoms again at its volume, to 0.003 eV/Å, and found its force constants by perturbation theory, at 300 eV and Γ. They were interpolated to 4×4×4 wavevectors, with the long-ranged forces of the Born charges. A mode's diffusivity sums its couplings to the others by the heat flux, and we gave that sum's delta function a Gaussian's standard deviation of 0.41 meV, which is four spacings of the lower half of the modes. The modes have Bose–Einstein statistics, and the structure is frozen at every temperature. Anharmonicity, the long free paths of sound waves, any electrons' heat and a film's interfaces are left out.", "known_error": "It usually reads low, and it failed its check on changes. For about 35 chalcogenide glasses and films at room temperature, it gave a median of about 0.75 of the measured value, and 0.6 to 1.15 for eight in ten. Most bulk selenides read about 0.7, as did Ge₂Sb₂Te₅, the best-measured film, while one laboratory's films and two Te-rich glasses mostly read high. It followed the changes among bulk Ge–Ga–Se glasses, but among like tellurides it did worse than assuming none. Other temperatures are unchecked, and many such glasses soften or crystallise below 600 K.", "at_300_k_w_per_m_k": 0.148, "along_x_y_and_z_at_300_k_w_per_m_k": [0.158, 0.113, 0.172], "by_temperature_w_per_m_k": {"100 K": 0.132, "150 K": 0.141, "200 K": 0.144, "250 K": 0.147, "300 K": 0.148, "400 K": 0.149, "500 K": 0.149, "600 K": 0.15}}, "dielectric_response": {"method": "Perturbation theory in r²SCAN+rVV10 by our DFT code, on one shifted k-point, with the ions' part from the harmonic modes at Γ. One soft mode can dominate that part in a cell.", "known_error": "These weren't checked against measurements, and defect levels in a quenched cell's gap can inflate them. In 99 chalcogenide cells the electronic constant was a median 6% above that of a method in VASP, and the static one 9%.", "electronic_dielectric_constant": 8.29, "static_dielectric_constant": 12.6, "mean_born_charges_e": {"Ge": 2.19, "Se": -1.48, "Te": -1.34}}, "run_times": ["r²SCAN+rVV10 relaxation, perturbation theory with a field and Allen–Feldman sums in our DFT code (100 atoms): 1,163 s on 16 vCPUs (AMD EPYC)."]}